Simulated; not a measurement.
{"formula": "Ti4AuC2Sb", "space_group": "P-6m2", "property": "optical response and colour of a metal", "method": {"name": "r²SCAN", "program": "dft", "known_error": "In our tests on 21 metals, its reflectance near 633 nm missed the measured one by 4 percentage points in the median, but by 19 to 28 in copper, TiN and AuAl₂, and in an earlier test by 38 in VN."}, "notes": ["The spectrum is that of independent particles, without local fields or spin–orbit coupling. The free electrons' damping isn't calculated, but taken as 0.1 eV. The transitions between bands are smeared by 0.1 eV, and their lifetimes, which would smooth peaks and dips, are left out.", "A reflectance is a flat surface's at normal incidence, and the colour is that of its mirror reflection in daylight. They and ε are means over polarisations. The film is free-standing and has that mean ε, and the sunlight is AM1.5G. The sphere is far smaller than the wavelength, and a value for a range is a mean over photon energy. The dip is the lowest clear local minimum from 390 to 750 nm, and its place is only rough.", "The lowest plasmon is taken as the first energy at which ε₁ rises through zero with an ε₂ under 2, or under 5 if that zero is sharp. The strongest peak of energy loss can lie far higher. Over 8 eV ε₁ often grazes zero, so the plasmon can be many eV wide, and another zero could have counted. Its energy hasn't been tested against measurement."], "structure": {"cell": {"a": 3.147, "c": 13.401}, "sites": [["Ti", "2g", 0, 0, 0.3326], ["Ti", "2h", "1/3", "2/3", 0.1642], ["Au", "1a", 0, 0, 0], ["C", "2i", "2/3", "1/3", 0.2484], ["Sb", "1d", "1/3", "2/3", 0.5]], "relaxed_in": "r²SCAN", "starting_structure": "a calculated one from the Open Quantum Materials Database"}, "values": {"unscreened_plasma_energy_of_free_electrons_eV": 3.48, "least_unscreened_plasma_energy_over_polarisations_eV": 3.11, "polarisation_of_plasmon_and_onset": "across c", "lowest_plasmon_eV": 15.4, "interband_onset_eV": null, "reflectance_percent": {"450 nm": 43, "550 nm": 50, "633 nm": 59, "650 nm": 59}, "permittivity_at_633_nm": {"ε1": -6.9, "ε2": 19}, "dip_in_reflectance": {"wavelength_nm": 460, "reflectance_percent": 42}, "interband_ε2": {"0.5 eV": 111, "0.75 eV": 55, "1 eV": 47, "1.25 eV": 32, "1.5 eV": 23, "2 eV": 17, "3 eV": 12, "5 eV": 12}, "plasmonic_quality_−ε1/ε2_at_633_nm": 0.35, "colour_CIELAB": {"L*": 76, "a*": 6, "b*": 8, "C*": 10}, "sunlight_absorbed_by_an_opaque_piece_percent": 41, "daylight_through_a_10_nm_film_percent": 31, "width_of_hyperbolic_range_eV": 0.0, "absorption_of_a_small_sphere_in_water_um2_per_um3": {"400 to 700 nm": 17, "700 to 1350 nm": 5.2}, "mean_interband_ε2_from_800_to_2500_nm": 49}, "ground_state": {"method": "r²SCAN", "program": "dft", "energy_above_hull_meV_per_atom": 43, "magnetic_order": "none"}, "notes_on_the_results": {"notes": ["The free electrons' plasma energy is 3.48 eV (3.6 across c and 3.1 along c). The plasmon is given for light polarised across c, where the crystal conducts best. That polarisation's ε₁ first rises through zero at 0.31 eV, but with an ε₂ of 151 that is too damped to count as a plasmon. The lowest zero that is sharp, or has little loss, is the plasmon at 15.40 eV.", "Up to 8 eV, the mean ε₂ of the transitions between bands has a local peak of 14 at 4.5 eV. For light polarised across c, the ε₂ of the transitions between bands is already over 1 at 0.3 eV, the lowest energy that is looked at, so no onset is given. A clear window, in which it stays under 1 just above the plasmon, is looked for only where the plasmon lies under 5 eV.", "At 633 nm, by axis, ε is −9.7 + 23i across c and −1.2 + 13i along c. Depending on the polarisation, it reflects 65% across c and 48% along c, a contrast of 17 points.", "The absorption of a small sphere of it in water has no strong, clear peak between 0.5 and 5 eV, but rises to 42 μm² per μm³ by 5 eV. The sphere's plasmon needs ε₁ near −3.5 and a small ε₂.", "From 4.49 eV to 5.30 eV, ε₁ is negative for one polarisation and positive for another, and that is the widest of several such stretches. But to count as hyperbolic it has to be larger in size than ε₂ in both, and no such range is 0.05 eV wide. Within that stretch it comes nearest at 4.96 eV, where ε is −3.8 + 12i across c and 4.2 + 14i along c."]}, "run_times": {"this_property": ["r²SCAN single point with independent-particle optics (8 atoms, 784 k-points, 102 bands, k·p interpolation between the k-points): 2.1 min on 4 vCPUs (Intel Xeon)."]}}